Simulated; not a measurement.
{"material": "amorphous SiO₂/largely crystalline HfO₂ with an oxide layer of 50% P and 50% U", "family": "dipole layers between amorphous silica and largely crystalline hafnia", "design": {"dopant": "U", "codopant": "P", "share": 50}, "added_cations_1e14_per_cm2": {"P": 3.63, "U": 3.63}, "method": "Learned potentials made this structure. NEP89 quenched the two films, and PET-MAD relaxed them, and then, with every mass set to 25 u, melted the middle of the stack at 5000 K, held it at 3200 K for 4.5 ps, cooled it to 1400 K in 9 ps and then to 100 K, and relaxed it. r²SCAN at 500 eV (PAW, Γ point, dipole correction) then relaxed it for up to 12 steps, towards 0.12 eV/Å. Atoms tagged 0 stayed where the potentials put them, and those tagged 2 moved as one body. The undoped stacks' and crystalline oxides' values were calculated beforehand in the DFT code, with the same PAW files. A threshold shift is the vacuum step of a blank, which is the same stack with a layer of HfO₂, less this stack's. In trials with P alone, no chain of bonds joined the silica to the hafnia in 3 of 16 cells. The shift of such a cell is that of two separate faces with the oxide between them, and not of a bonded gate stack.", "check_against_measurements": "This method missed its check: for six elements, differences between mean shifts were 0.32 V off, where 0.25 was allowed and predicting no change gives 0.44. That supports a large change's direction, and not its size. The other quantities are unchecked. No measured shift was compared for P. No measured shift was compared for U.", "limits": "There is no silicon channel, gate metal or fixed charge, and the layer was put at the interface by hand. The potentials have no explicit long-range electrostatics. PET-MAD's energies favour large dipoles more than r²SCAN's do, so it probably exaggerates differences between layers. The slab's free faces can set its gap. The melt's height is fixed by an assumed volume for each oxide, which the added thickness mostly repeats.", "note": "This is one small glass. Its step scatters from glass to glass by 0.6 to 1.2 V, depending on the layer, so only the mean of many is a prediction. A state's shares are as the DFT code divides it among the atoms, and another division would give other shares.", "zero_of_the_shifts": "The blank only adds HfO₂ to HfO₂, which should shift nothing, yet its vacuum step lies 0.26 ± 0.05 V from that of the stack with no layer, for an unknown cause. So the zero of these shifts is unsure by about that much, and those from the blank were mostly more negative than the measured ones.", "threshold_shift_of_all_cells_V": {"mean": -0.467, "standard_error": 0.073, "cells": 119, "mean_from_the_stack_with_no_layer": -0.19}, "r2SCAN": {"vacuum_step_hafnia_less_silica_eV": -1.817, "slab_gap_eV": 1.362, "highest_filled_state_shares": {"O": 0.95, "Si": 0.04, "Hf": 0.0, "U": 0.0, "P": 0.01}, "lowest_empty_state_shares": {"O": 0.08, "Si": 0.0, "Hf": 0.0, "U": 0.91, "P": 0.0}, "threshold_shift_V": 1.363, "largest_force_left_eV_per_angstrom": 0.358, "dopants": {"P": {"effective_coordination_number": 3.97, "oxygen_bond_angstrom": 1.538, "share_of_its_oxygens_on_Si": 0.12, "share_of_its_oxygens_on_Hf": 0.5}, "U": {"effective_coordination_number": 4.21, "oxygen_bond_angstrom": 1.996, "share_of_its_oxygens_on_Si": 0.0, "share_of_its_oxygens_on_Hf": 0.71}}, "Si_O_Si_bridges": 47, "oxygens_on_one_Si": 2, "O_O_bonds": 0}, "structure_from_the_learned_potentials": {"cell_angstrom": [10.5, 10.5, 31.0], "elements": "O O Si Si Si O O O Si O O Si O O Si O Si O Si Si O O O O O Si O Si O O O O Si O Si Si O O Si O O O O Si O O O O O O Si O O Si O O O O O O Si O Si O Si Si O O O Si Si O O O O O O O Hf O O Hf O Hf O Hf Hf O Hf O Hf Hf O O Hf O O O Hf O O O O O O Hf O O Hf O O Hf O O Hf O Hf O Hf O Hf Hf Hf O Hf O Hf O O O Hf O O O O O O O O O Hf O O Hf U O O O O O O O O U O O O P P O O O O U O O O O P O P O U O", "tags": "111000111001100110111010000111100000001000100111101011110011111010111000221111211121221112211211222122211221112111112111122122111212121122111112111111111111111111111111111111", "positions_angstrom": [[4.469, 9.578, 10.926], [9.635, 0.674, 10.773], [0.708, 6.238, 11.225], [5.177, 0.056, 7.046], [10.236, 8.836, 7.431], [8.065, 0.122, 8.745], [3.138, 3.7, 12.128], [1.75, 0.247, 10.648], [6.116, 1.153, 12.66], [1.141, 4.42, 7.825], [4.697, 5.555, 5.865], [1.544, 3.344, 12.049], [8.532, 3.736, 14.395], [2.021, 5.082, 5.46], [1.091, 3.98, 6.259], [0.393, 9.738, 12.519], [4.414, 9.232, 12.519], [6.965, 6.523, 7.008], [9.038, 9.996, 9.856], [4.828, 4.889, 9.646], [1.16, 6.318, 9.66], [5.476, 10.496, 8.608], [8.027, 6.768, 9.393], [4.266, 1.364, 6.646], [8.49, 2.088, 7.016], [3.159, 6.142, 5.991], [2.283, 10.496, 5.675], [5.072, 0.361, 10.12], [0.714, 4.728, 11.743], [1.627, 2.791, 10.353], [5.089, 6.302, 10.432], [9.384, 10.019, 6.636], [2.674, 8.983, 6.189], [4.204, 9.258, 6.766], [2.622, 1.268, 6.659], [8.585, 3.684, 6.672], [8.774, 4.814, 7.852], [2.877, 6.382, 7.578], [2.348, 1.479, 9.778], [6.706, 0.15, 6.439], [2.934, 7.616, 5.307], [1.292, 8.655, 7.02], [6.482, 2.734, 15.36], [8.154, 0.487, 7.167], [1.854, 2.555, 6.08], [8.24, 8.945, 10.8], [3.246, 4.716, 9.441], [5.387, 10.328, 13.257], [5.363, 3.757, 10.667], [9.471, 7.399, 7.239], [4.713, 3.742, 12.163], [7.084, 4.106, 6.081], [1.643, 7.287, 12.059], [0.509, 0.593, 11.637], [6.299, 0.916, 11.06], [4.93, 7.724, 12.72], [10.009, 3.853, 5.826], [5.543, 4.683, 8.229], [2.919, 9.286, 13.155], [9.726, 6.834, 11.4], [8.302, 7.327, 10.878], [5.285, 5.13, 12.834], [1.458, 8.615, 12.963], [2.164, 1.002, 8.218], [5.618, 6.483, 11.974], [2.068, 5.464, 8.641], [0.748, 1.938, 12.488], [3.95, 1.517, 10.046], [5.692, 1.13, 19.83], [8.352, 6.4, 7.871], [6.032, 5.204, 6.755], [10.206, 9.215, 9.012], [9.471, 3.226, 24.049], [1.965, 10.087, 23.43], [10.116, 1.648, 22.136], [8.816, 1.632, 18.355], [9.006, 9.431, 14.98], [7.778, 8.916, 21.834], [3.408, 8.487, 23.878], [4.704, 8.654, 18.445], [7.658, 4.352, 22.049], [8.807, 8.262, 20.216], [10.05, 8.57, 25.693], [5.814, 3.482, 22.498], [1.996, 1.492, 25.355], [3.177, 1.45, 23.692], [6.746, 2.042, 18.511], [5.102, 5.596, 22.779], [9.0, 5.042, 15.924], [4.225, 3.269, 23.844], [8.782, 1.308, 23.844], [0.796, 0.046, 21.756], [2.961, 7.97, 21.94], [6.906, 4.643, 24.589], [6.016, 10.363, 22.735], [2.951, 0.892, 18.5], [9.862, 6.92, 23.807], [7.308, 7.634, 25.62], [6.033, 6.507, 24.668], [7.608, 8.109, 18.226], [9.976, 10.062, 23.553], [1.6, 3.442, 23.555], [2.077, 8.538, 25.508], [7.042, 1.804, 22.899], [2.101, 6.782, 19.792], [0.722, 6.813, 25.268], [1.819, 6.702, 23.57], [1.757, 2.983, 16.306], [3.351, 4.975, 19.711], [1.834, 4.811, 18.229], [1.988, 4.918, 25.578], [0.725, 2.995, 18.09], [2.334, 3.118, 19.841], [8.726, 1.538, 15.545], [6.078, 7.188, 21.692], [9.75, 3.689, 17.084], [8.815, 5.13, 23.809], [7.377, 6.607, 20.229], [0.943, 3.315, 21.526], [2.366, 5.02, 21.656], [0.99, 6.709, 21.568], [3.119, 5.063, 23.869], [0.608, 3.275, 25.249], [7.01, 0.287, 17.278], [8.478, 8.43, 24.215], [9.992, 1.31, 25.536], [3.823, 1.69, 20.319], [10.246, 4.976, 22.133], [0.712, 0.771, 17.397], [7.475, 10.224, 24.212], [5.242, 4.143, 16.324], [10.012, 5.101, 25.59], [1.056, 5.325, 15.672], [5.492, 8.278, 23.431], [7.519, 6.771, 23.192], [4.744, 1.425, 22.184], [4.037, 6.654, 24.93], [4.403, 10.411, 24.116], [7.403, 3.786, 19.277], [0.18, 8.666, 21.291], [8.644, 4.804, 20.378], [2.226, 1.716, 21.92], [7.105, 5.134, 16.594], [0.784, 10.16, 25.142], [6.134, 6.912, 17.935], [10.454, 8.484, 16.629], [7.541, 1.558, 13.388], [7.204, 6.766, 11.909], [9.212, 6.896, 15.048], [1.711, 9.195, 18.627], [9.363, 9.669, 18.945], [3.486, 4.444, 15.338], [4.694, 3.64, 20.761], [3.606, 8.551, 20.001], [4.708, 6.637, 20.199], [5.357, 9.07, 21.125], [5.113, 2.763, 17.625], [1.579, 0.208, 18.564], [9.918, 8.25, 15.19], [9.865, 6.172, 17.649], [10.262, 3.634, 19.878], [5.535, 7.235, 16.248], [1.496, 3.7, 13.894], [1.146, 6.732, 17.513], [4.689, 5.305, 18.004], [2.937, 10.244, 20.828], [9.894, 6.558, 20.236], [0.812, 0.795, 19.798], [1.957, 4.097, 15.264], [5.201, 2.441, 12.959], [7.817, 2.404, 14.686], [2.778, 7.23, 17.046], [8.93, 0.066, 17.167], [0.745, 8.13, 14.367]]}, "structure_after_r2SCAN": {"cell_angstrom": [10.5, 10.5, 31.0], "elements": "O O Si Si Si O O O Si O O Si O O Si O Si O Si Si O O O O O Si O Si O O O O Si O Si Si O O Si O O O O Si O O O O O O Si O O Si O O O O O O Si O Si O Si Si O O O Si Si O O O O O O O Hf O O Hf O Hf O Hf Hf O Hf O Hf Hf O O Hf O O O Hf O O O O O O Hf O O Hf O O Hf O O Hf O Hf O Hf O Hf Hf Hf O Hf O Hf O O O Hf O O O O O O O O O Hf O O Hf U O O O O O O O O U O O O P P O O O O U O O O O P O P O U O", "tags": "111000111001100110111010000111100000001000100111101011110011111010111000221111211121221112211211222122211221112111112111122122111212121122111112111111111111111111111111111111", "positions_angstrom": [[4.482, 9.515, 10.936], [9.623, 0.606, 10.817], [0.747, 6.178, 11.234], [5.177, 0.056, 7.046], [10.236, 8.836, 7.431], [8.065, 0.122, 8.745], [3.243, 3.419, 12.224], [1.734, 0.208, 10.651], [6.227, 1.052, 12.653], [1.141, 4.42, 7.825], [4.697, 5.555, 5.865], [1.637, 3.24, 12.014], [8.855, 3.2, 14.629], [2.021, 5.082, 5.46], [1.091, 3.98, 6.259], [0.436, 9.713, 12.604], [4.434, 9.182, 12.529], [6.965, 6.523, 7.008], [9.023, 9.96, 9.856], [4.832, 4.888, 9.646], [1.101, 6.247, 9.654], [5.476, 10.496, 8.608], [8.051, 6.733, 9.405], [4.266, 1.364, 6.646], [8.49, 2.088, 7.016], [3.159, 6.142, 5.991], [2.283, 10.496, 5.675], [5.087, 0.301, 10.131], [0.92, 4.71, 11.867], [1.683, 2.764, 10.349], [5.111, 6.288, 10.442], [9.384, 10.019, 6.636], [2.674, 8.983, 6.189], [4.204, 9.258, 6.766], [2.622, 1.268, 6.659], [8.585, 3.684, 6.672], [8.774, 4.814, 7.852], [2.877, 6.382, 7.578], [2.369, 1.425, 9.781], [6.706, 0.15, 6.439], [2.934, 7.616, 5.307], [1.292, 8.655, 7.02], [6.657, 2.338, 15.37], [8.154, 0.487, 7.167], [1.854, 2.555, 6.08], [8.284, 8.874, 10.815], [3.24, 4.738, 9.474], [5.382, 10.305, 13.264], [5.363, 3.726, 10.637], [9.471, 7.399, 7.239], [4.803, 3.66, 12.16], [7.084, 4.106, 6.081], [1.696, 7.311, 11.925], [0.504, 0.535, 11.657], [6.35, 0.815, 11.052], [4.981, 7.689, 12.748], [10.009, 3.853, 5.826], [5.543, 4.683, 8.229], [2.944, 9.213, 13.191], [9.738, 6.698, 11.451], [8.336, 7.252, 10.898], [5.259, 5.09, 12.823], [1.491, 8.546, 12.936], [2.164, 1.002, 8.218], [5.638, 6.439, 11.981], [2.068, 5.464, 8.641], [0.749, 1.907, 12.462], [3.96, 1.45, 10.09], [5.779, 0.418, 19.937], [8.352, 6.4, 7.871], [6.032, 5.204, 6.755], [10.206, 9.215, 9.012], [9.686, 2.425, 24.318], [2.18, 9.286, 23.699], [10.311, 0.851, 22.408], [8.928, 0.903, 18.539], [9.131, 8.728, 15.377], [7.981, 8.095, 22.015], [3.622, 7.686, 24.148], [4.969, 7.851, 18.743], [7.876, 3.553, 22.302], [9.034, 7.464, 20.383], [10.264, 7.77, 25.962], [6.033, 2.702, 22.776], [2.211, 0.691, 25.624], [3.392, 0.65, 23.961], [6.827, 1.356, 18.636], [5.339, 4.815, 23.05], [9.332, 4.443, 16.198], [4.44, 2.468, 24.114], [8.997, 0.507, 24.113], [0.991, -0.755, 22.029], [3.15, 7.218, 22.22], [7.121, 3.842, 24.858], [6.217, 9.578, 23.025], [3.048, 0.244, 18.773], [10.077, 6.12, 24.077], [7.523, 6.833, 25.889], [6.248, 5.706, 24.937], [7.706, 7.264, 18.372], [10.191, 9.261, 23.822], [1.815, 2.642, 23.824], [2.292, 7.738, 25.778], [7.238, 1.013, 23.192], [2.306, 6.052, 20.1], [0.937, 6.012, 25.538], [2.034, 5.901, 23.839], [1.939, 2.394, 16.396], [3.553, 4.224, 20.033], [2.133, 4.122, 18.493], [2.203, 4.117, 25.847], [1.084, 2.368, 18.279], [2.514, 2.377, 20.124], [8.779, 0.944, 15.655], [6.331, 6.439, 21.962], [10.055, 3.091, 17.387], [9.03, 4.329, 24.079], [7.586, 5.825, 20.447], [1.118, 2.52, 21.788], [2.556, 4.254, 21.936], [1.171, 5.926, 21.855], [3.334, 4.262, 24.138], [0.822, 2.474, 25.518], [7.168, -0.387, 17.418], [8.693, 7.629, 24.484], [10.206, 0.509, 25.806], [3.987, 0.941, 20.596], [10.452, 4.178, 22.409], [0.868, 0.101, 17.658], [7.69, 9.423, 24.482], [5.485, 3.662, 16.415], [10.227, 4.3, 25.859], [1.308, 4.789, 16.027], [5.707, 7.477, 23.7], [7.74, 5.987, 23.461], [4.949, 0.606, 22.422], [4.252, 5.853, 25.199], [4.618, 9.61, 24.386], [7.559, 3.018, 19.544], [0.354, 7.884, 21.513], [8.85, 3.986, 20.614], [2.416, 0.925, 22.194], [7.514, 4.468, 16.982], [0.998, 9.359, 25.412], [6.306, 6.03, 18.261], [11.001, 7.857, 16.628], [7.695, 1.218, 13.413], [7.231, 6.692, 11.926], [9.585, 6.268, 15.206], [1.932, 8.483, 18.818], [9.519, 8.81, 18.994], [3.686, 3.887, 15.527], [4.868, 2.864, 21.071], [3.811, 7.783, 20.267], [4.917, 5.9, 20.512], [5.546, 8.334, 21.414], [5.363, 2.163, 17.637], [1.71, -0.508, 18.822], [10.213, 7.648, 15.325], [10.105, 5.69, 17.887], [10.476, 2.843, 20.119], [5.584, 5.869, 16.495], [1.64, 3.427, 14.049], [1.419, 6.141, 17.8], [4.985, 4.481, 18.436], [3.102, 9.462, 21.059], [10.097, 5.751, 20.499], [0.926, -0.05, 20.085], [2.16, 3.578, 15.428], [5.51, 2.453, 12.943], [8.007, 1.926, 14.779], [3.117, 6.492, 17.446], [9.093, -0.553, 17.287], [0.772, 7.827, 14.234]]}, "run_times": ["melt and quench of 2 cells with the learned potential PET-MAD, 64 runs (174 atoms): 2,369 to 5,615 s each on 4 vCPUs (AMD EPYC, Intel Xeon).", "r²SCAN relaxation, 128 runs (174 atoms): 483 to 8,116 s each on 16 vCPUs (AMD EPYC, Intel Xeon).", "HSE06 single point, 4 runs (174 atoms): 619 to 844 s each on 16 vCPUs (AMD EPYC)."]}